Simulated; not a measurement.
{"formula": "HfAs2", "space_group": "Pnma", "property": "vacancy", "of": {"defect": "As vacancy", "site": ["As", "4c", 0.1183, 0.25, 0.4579], "charge": 0}, "method": {"name": "r²SCAN supercell, relaxed in a fixed cell", "program": "dft", "known_error": "In 25 pure metals the vacancy's energy was 0.3 eV from the measured one on average and up to 1.1 eV off; no alloy or metallic compound was checked, and of magnetic compounds only two oxides, whose O vacancies were 0.3 and 0.9 eV too high."}, "notes": ["It is in a supercell of 48 atoms that repeats every 10.0 Å.", "Its cell was run without spin, so no moment was looked for.", "In the compound the chemical potential of As is at most its element's, and wherever it is lower, the vacancy costs less by as much.", "An element's sites are numbered in the order in which the structure lists them.", "The values leave out spin–orbit coupling."], "caution": "The crystal's structure or ground state is in some doubt; see the notes after the results.", "values": {"formation_energy_with_its_atom_put_in_its_element_eV": 0.84, "the_same_with_no_atom_moved_eV": 1.33, "element_as": "black As (space group Cmce, not its usual form)", "change_of_net_moment_muB": null}, "structure": {"cell": {"a": 6.801, "b": 3.697, "c": 8.975}, "sites": [["Hf", "4c", 0.2262, 0.25, 0.1618], ["As", "4c", 0.0816, 0.25, 0.8522], ["As", "4c", 0.1183, 0.25, 0.4579]], "relaxed_in": "r²SCAN", "starting_structure": "a calculated one from the Materials Project"}, "ground_state": {"method": "r²SCAN", "program": "dft", "energy_above_hull_meV_per_atom": 0, "magnetic_order": "none"}, "notes_on_the_results": {"notes": ["Of the sites that DFT relaxed, the cheapest is As2.", "Relaxing moves the nearest atoms: 4 As by 0.08 to 0.22 Å inwards; 4 Hf by 0.01 Å outwards on average.", "A learned potential (PET-OMat) gave DFT its first guess, and found no other low minimum by pushing the atoms around this vacancy. A further site was relaxed only with that potential, which puts As1 higher, though it can misrank them.", "The remaining notes are on the crystal's structure and ground state.", "Learned potentials relaxed some other structures of this formula and put them higher, and DFT didn't calculate them, so one may still be lower."]}, "run_times": {"this_property": ["The learned potential PET-OMat, relaxations of a supercell with a vacancy (47 atoms, 2 defect positions): 23 s on 16 vCPUs (AMD EPYC).", "r²SCAN relaxation in a fixed cell, 2 runs (16 k-points, 4 steps): 51 s (47 atoms) and 58 s (48 atoms) on 16 vCPUs (Intel Xeon).", "r²SCAN single point, 3 runs: from 34 s (47 atoms, 16 k-points) to 5.2 min (47 atoms, 192 k-points) on 16 vCPUs (Intel Xeon), summing to 6.6 min.", "r²SCAN single point (12 atoms, 64 k-points): 22 s on 4 vCPUs (Intel Xeon).", "Together these used 2.4 vCPU-hours.", "Its runs, timed or not, include those on the perfect crystal, but not any shared ones behind its element's energy."]}}